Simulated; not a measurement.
{"formula": "Cs3NaSc2Cl9", "space_group": "P-3m1", "property": "magnetic ground state among collinear orders", "method": {"name": "r²SCAN+rVV10", "program": "dft", "known_error": "On oxides and halides that come out as metals without a U in our tests, it told rightly whether a magnet has a net moment or is an antiferromagnet in 25 of 44, and gave moments to 32 of 38 that have no magnetic order. Its competing phases and elements may have used any of our builds. Put on one zero, their energies agreed within 0.13 meV per atom in nine of ten, but about one magnetic run in fifty ended in another state."}, "notes": ["The moments are spins alone, and a site's is that within a sphere whose radius is about 0.4 of its atom's shortest bond.", "The polarisation is averaged over about 0.1 eV.", "Without a U, r²SCAN+rVV10 can turn an insulating oxide or halide with moments into a metal.", "r²SCAN+rVV10 can give a metal moments that are too large, or that the real one lacks, and can choose the wrong order."], "caution": "Some of these results are doubtful; see the notes after them.", "values": {"magnetic_order": "ferromagnetic", "kind_of_order_is_decided_in_this_method": false, "net_moment_μB_per_formula_unit": 1.0, "magnetisation_T": 0.028, "site_moments_μB": {"Sc": 0.33}, "spin_polarisation_at_fermi_level_percent": 100, "whole_band_gap_of_the_insulating_spin_eV": 4.72, "list_of_orders": [{"order": "parallel spins", "energy_meV_per_magnetic_atom": 0}, {"order": "spins opposed in none of the Sc–Sc pairs at 5.17 Å and 1/3 at 7.34 Å", "energy_meV_per_magnetic_atom": 0.6}, {"order": "spins opposed in 2/3 of the Sc–Sc pairs at 5.17 Å and 5/9 at 7.34 Å", "energy_meV_per_magnetic_atom": 10.8}, {"order": "spins opposed in 2/3 of the Sc–Sc pairs at 5.17 Å and 2/3 at 7.34 Å", "energy_meV_per_magnetic_atom": 11.2}]}, "structure": {"cell": {"a": 7.339, "c": 8.959}, "sites": [["Cs", "1a", 0, 0, 0], ["Cs", "2d", "1/3", "2/3", 0.3429], ["Na", "1b", 0, 0, 0.5], ["Sc", "2d", "1/3", "2/3", 0.835], ["Cl", "3e", 0.5, 0, 0], ["Cl", "6i", 0.1715, 0.8285, 0.6791]], "relaxed_in": "r²SCAN+rVV10", "starting_structure": "a calculated one from the Alexandria database"}, "ground_state": {"method": "r²SCAN+rVV10", "program": "dft", "energy_above_hull_meV_per_atom": 17}, "notes_on_the_results": {"notes": ["By their coarse meshes of k-points, the list's energies can be several meV off.", "The magnetic order is undecided, since the lowest states are too close to rank with confidence. One of them has opposed spins and no net moment, and the values are for another. The pairs that Cl bridges at over 140° are Sc–Cl–Sc at 5.17 Å (180°).", "This is the lowest state found from nine collinear starts. The list's distances and energies, per Sc, are from rougher runs with fewer k-points, on the structure relaxed from parallel spins. With the full k-points, and relaxed only where that promised a gain, the best other state lies 0.7 meV per Sc higher. The list leaves out further states, from +11.9 up.", "The Sc ions lie on a symmetry axis and, by a rough count from the net moment, may have their d level partly filled, and no run started from a Jahn–Teller distortion that alternates from ion to ion. So r²SCAN+rVV10 could have missed a gap that needs such a distortion, or an order of the orbitals or charges.", "It is a half-metal, with its gap in the minority spin."]}}